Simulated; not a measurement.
{"formula": "NaLiReF6", "space_group": "P-31c", "property": "magnetic ground state among collinear orders", "method": {"name": "r²SCAN", "program": "dft", "known_error": "On insulators without a U in our tests, it told rightly whether a magnet has a net moment or is an antiferromagnet in 124 of 135, missed measured ordered moments by 0.4 μB on average, and gave an order to 9 of 22 that really have none. Its competing phases and elements may have used any of our builds. Put on one zero, their energies agreed within 0.13 meV per atom in nine of ten, but about one magnetic run in fifty ended in another state."}, "notes": ["The moments are spins alone, and a site's is that within a sphere whose radius is about 0.4 of its atom's shortest bond. That holds only a third to three quarters of a 4d or 5d ion's spin.", "The values with spin–orbit coupling rest on a further run, with no atom moved and the spins started along c. All the others leave it out.", "This is the lowest state found from seven collinear starts.", "With spin–orbit coupling a gap in r²SCAN is usually too narrow, so it needn't be nearer the real one than the gap without.", "The magnetic orders were compared without spin–orbit coupling, which is strong on Re, and can change which is lowest."], "caution": "Some of these results are doubtful; see the notes after them.", "values": {"magnetic_order": "ferromagnetic", "kind_of_order_is_decided_in_this_method": false, "net_moment_μB_per_formula_unit": 3.0, "magnetisation_T": 0.3, "site_moments_μB": {"Re": 1.49, "F": 0.07}, "with_spin_orbit": {"sizes_of_spin_moments_μB": {"Re": 1.45}, "net_spin_moment_μB_per_formula_unit": 2.94}, "without_it_on_the_same_k_points": {"sizes_of_spin_moments_μB": {"Re": 1.49}, "net_spin_moment_μB_per_formula_unit": 3.0}}, "structure": {"cell": {"a": 5.23, "c": 9.679}, "sites": [["Na", "2b", 0, 0, 0], ["Li", "2c", "1/3", "2/3", 0.25], ["Re", "2d", "2/3", "1/3", 0.25], ["F", "12i", 0.0095, 0.3586, 0.6408]], "relaxed_in": "r²SCAN", "starting_structure": "a calculated one from the Alexandria database"}, "ground_state": {"method": "r²SCAN", "program": "dft", "energy_above_hull_meV_per_atom": 11}, "notes_on_the_results": {"notes": ["The lowest orders that were compared lie within 1 meV per magnetic atom of each other, so in this method the crystal would order only below about 10 K, if at all, unless other pairs of spins couple more strongly.", "The magnetic order is undecided, since the lowest states are too close to rank with confidence. One of them has opposed spins and no net moment, and the values are for another.", "Without a U, the gap in r²SCAN of a compound with moments on an open d shell can be several times too narrow."]}}